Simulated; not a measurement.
{"formula": "ZrTeS", "space_group": "P3m1", "property": "Bader charges", "method": {"name": "r²SCAN+rVV10, with Bader's analysis of the density", "program": "our DFT code", "known_error": "In our tests on over 100 crystals, our DFT code's and VASP's mean charges of an element differed by 0.01 e in the median, and by about 0.3 e at most, in perchlorates, where our DFT code's match a calculation with all the electrons."}, "notes": ["A Bader charge is not an oxidation state: in a salt it's usually smaller, and in an alloy it also counts how the atoms share the space.", "Our own script averages the atoms' charges, and gives any maximum of the density on a bond between two like atoms of a non-metal or metalloid to those atoms.", "Electrons between the atoms, as in an electride, count as an atom's unless the density has a maximum there.", "The values leave out spin–orbit coupling."], "caution": "The crystal's structure or ground state is in some doubt; see the notes after the results.", "values": {"mean_charges_e": {"Zr": 1.96, "Te": -0.81, "S": -1.15}, "mean_basin_volumes_Å3": {"Zr": 13.7, "Te": 37.7, "S": 29.5}}, "structure": {"cell": {"a": 3.832, "c": 6.36}, "sites": [["Zr", "1a", 0, 0, 0], ["Te", "1b", "1/3", "2/3", 0.2981], ["S", "1c", "2/3", "1/3", 0.7974]], "relaxed_in": "r²SCAN+rVV10", "starting_structure": "a calculated one, made by putting other elements into a structure from the Materials Project or the Crystallography Open Database and relaxing it with the learned potential PET-OMat"}, "ground_state": {"method": "r²SCAN+rVV10", "program": "our DFT code", "energy_above_hull_meV_per_atom": 7, "magnetic_order": "none"}, "notes_on_the_results": {"notes": ["The remaining notes are on the crystal's structure and ground state.", "The ground state's bands, in r²SCAN+rVV10, touch or overlap only slightly, and that functional can close a real gap.", "Spin–orbit coupling takes the ground state's density of states at the Fermi level from 0.04 to 0.12 per eV per atom."]}, "run_times": {"this_property": ["Our DFT code, r²SCAN+rVV10 single point with Bader charges (3 atoms, 3,179 k-points): 21 s on 4 vCPUs (AMD EPYC)."]}}